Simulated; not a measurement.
{"formula": "Mn3Al2Si3O12", "space_group": "Ia-3d", "property": "the thermal expansion, the Grüneisen parameter, and the volume and bulk modulus when warm", "method": {"name": "quasi-harmonic phonons, starting from the crystal as relaxed in r²SCAN+U (U = 1.7 eV on Mn)", "program": "The DFT code; the learned potential PET-OMat", "settings": {"functional": "r2SCAN+U", "axes": false}, "run_in": "r²SCAN+U", "by_quantity": ["bulk modulus: r²SCAN+U, Reuss's bound at 300 K", "Grüneisen parameter, linear thermal expansion: r²SCAN+U, quasi-harmonic to first order, at 300 K", "heat capacity: r²SCAN+U, quasi-harmonic to first order, at constant pressure, with the electrons' part, if any, at 300 K", "mean linear thermal expansion: r²SCAN+U, quasi-harmonic to first order"], "in_general": "Phonons at a few wavevectors are calculated with the crystal pulled and pushed, after relaxing it in the chosen functional. Grüneisen's relation gives the expansion, at the volume of 0 K. Further anharmonicity and magnetic disorder are left out. For 50 simple crystals at 300 K, PBEsol and r²SCAN were typically 5–10% off measurement, and one time in ten a quarter off (Adachi, 2009; Corruccini and Gniewek, 1961; others). The DFT code gives the forces and stresses. Our own scripts take the compliance and the phonons by finite differences, and sum over the modes. Learned potentials, on structures that they relaxed, usually guide the choice of wavevectors and swelling.", "caveats": ["Learned potentials only chose its wavevectors and screened its stability.", "This first-order formula was chosen here over the full quasi-harmonic one because it matched measured expansions better, and this crystal may have been among those compared."]}, "values": {"mean_linear_thermal_expansion_at_300_K_by_r²SCAN+U_in_10⁻⁶/K": 8.2, "mean_linear_thermal_expansion_from_300_to_1000_K_by_r²SCAN+U_in_10⁻⁶/K": 9.7, "mean_Grüneisen_parameter_at_300_K_by_r²SCAN+U": 1.5, "thermal_pressure_coefficient_at_300_K_by_r²SCAN+U_in_MPa/K": 4.25, "Reuss_bulk_modulus_at_300_K_by_r²SCAN+U_in_GPa": "170.9 (and 178.9 at 0 K without vibrations)", "heat_capacity_at_constant_pressure_at_300_K_by_r²SCAN+U_in_J/(K·mol_of_atoms)": 17.0, "volume_at_300_K_with_vibrations_by_r²SCAN+U_in_Å³_per_atom": "9.94 (and 9.81 without them)", "mean_linear_thermal_expansion_at_300_K_in_the_full_quasi-harmonic_approximation_by_r²SCAN+U_in_10⁻⁶/K": 8.5, "share_of_the_positive_part_of_the_expansion_at_300_K_that_modes_with_a_negative_Grüneisen_parameter_cancel_by_r²SCAN+U_in_%": 0}, "structure": {"cell": {"a": 11.623}, "sites": [["Mn", "24c", 0.125, 0, 0.25], ["Al", "16a", 0, 0, 0], ["Si", "24d", 0.375, 0, 0.25], ["O", "96h", 0.0352, 0.0475, 0.6522]], "relaxed_in": "r²SCAN+U (U = 1.7 eV on Mn)", "starting_structure": "a measured one from the Crystallography Open Database"}, "notes_on_the_results": {"notes": ["Thermal expansion, quasi-harmonic to first order, in the DFT code with r²SCAN+U. The phonons are frozen waves at one special wavevector, in a supercell of 160 atoms, with the crystal pulled and pushed by up to 0.8%. The wavevectors were chosen by the learned potential PET-OMat, which gives 8.8 × 10⁻⁶/K for the mean coefficient, on a structure that the potential relaxed and DFT didn't. In our tests on smaller cells such a set typically missed a denser one's mean coefficient by 1%, and one time in ten by 4%.", "At 300 K the mean linear coefficient is 8.2 × 10⁻⁶/K. The mean coefficient is 3.9 at 100 K, 6.7 at 200 K, 9.0 at 400 K, 9.5 at 500 K, 10.0 at 700 K, 10.3 at 1000 K and 10.5 at 1300 K, and averages 9.7 from 300 to 1000 K. The modes and the stiffness are kept as at 0 K, so a real crystal's coefficient usually rises further when hot.", "At 300 K the coefficient is the mean Grüneisen parameter, 1.50, times the heat capacity, 2.83 J/(K cm³), over three times the bulk modulus, 173.6 GPa by Reuss's bound, all at the volume that zero-point motion gives at 0 K. The first two multiply to the thermal pressure coefficient, by which the pressure rises at fixed volume: 4.25 MPa/K. The full quasi-harmonic approximation, which lets the crystal soften as it swells and here, as a simplification, takes each frequency as a straight line in the strain, gives 8.5 × 10⁻⁶/K, and in insulators tends to overshoot.", "The lowest third of the modes, at 197 cm⁻¹ on average and with 42% of their kinetic energy on Mn, have a Grüneisen parameter of 2.13, and add 5.3 × 10⁻⁶/K to the mean coefficient. For the middle third (408 cm⁻¹, 70% on O) those are 1.05 and 2.1, and for the highest (774 cm⁻¹, 70% on O) 0.83 and 0.8. In our test, a finer set of wavevectors typically moved such a parameter by under 0.1, but by up to 0.4, and a frequency by up to 6%. No mode at these wavevectors has a negative Grüneisen parameter.", "Zero-point motion changes the static crystal's volume by +0.83%, and warming to 300 K by a further +0.44%, which makes 9.94 Å³ per atom. That takes the bulk modulus from the static crystal's 178.9 GPa to 170.9. The heat capacity at 300 K is 16.8 J/(K·mol of atoms) at constant volume, and 17.0 at constant pressure.", "The calculated modes' frequencies follow, in cm⁻¹ at the volume of 0 K, with each one's Grüneisen parameter under an even pressure in brackets. At H: 2 × 96 (4.38), 2 × 99 (5.77), 2 × 99 (5.73), 2 × 105 (2.86), 4 × 105 (2.89), 4 × 128 (3.11), 2 × 128 (3.08), 2 × 130 (2.65), 2 × 130 (2.62), 2 × 143 (2.74), 2 × 154 (2.45), 2 × 154 (2.46), 2 × 161 (1.73), 2 × 162 (1.73), 2 × 162 (1.74), 6 × 199 (1.69), 2 × 204 (1.15), 4 × 214 (1.39), 2 × 214 (1.40), 2 × 246 (1.55), 2 × 249 (1.88), 2 × 249 (1.89), 2 × 249 (1.88), 2 × 260 (1.31), 4 × 261 (1.31), 6 × 263 (1.21), 4 × 278 (1.13), 2 × 280 (0.94), 2 × 281 (0.95), 2 × 281 (0.94), 2 × 281 (1.35), 2 × 304 (1.46), 2 × 305 (1.47), 2 × 305 (1.46), 4 × 308 (1.43), 6 × 335 (1.13), 4 × 354 (1.28), 2 × 355 (1.28), 4 × 356 (0.64), 4 × 386 (0.97), 2 × 387 (0.97), 2 × 388 (0.60), 2 × 406 (0.83), 4 × 406 (0.84), 4 × 416 (1.04), 6 × 424 (0.87), 2 × 441 (1.12), 6 × 447 (1.28), 6 × 455 (1.05), 6 × 483 (0.82), 2 × 501 (0.80), 4 × 506 (1.08), 2 × 521 (0.78), 2 × 521 (0.77), 2 × 521 (0.78), 2 × 530 (0.68), 4 × 530 (0.69), 4 × 580 (0.84), 6 × 588 (1.03), 2 × 595 (1.02), 6 × 602 (0.57), 6 × 638 (0.66), 4 × 836 (1.08), 2 × 851 (0.88), 4 × 852 (0.88), 4 × 867 (0.98), 2 × 870 (0.98), 4 × 871 (0.98), 6 × 876 (0.86), 4 × 891 (0.90), 2 × 891 (0.89), 2 × 908 (0.99), 4 × 943 (0.89), 2 × 943 (0.90), 2 × 973 (0.84), 6 × 1008 (0.80).", "In DFT the crystal is stable at the wavevectors that were calculated, near the volume that zero-point motion gives it, and hasn't been tested elsewhere. It is stable throughout the zone in the learned potential PET-OMat, on a structure that the potential relaxed and DFT didn't. Left out are defects, melting and other changes of phase, and any anharmonicity beyond the modes' shift with strain. The spins keep their order at 0 K, so what its loss does to the volume, which makes Invar and other magnets shrink, is left out too."], "on_the_method": {"caveats": ["The wavevectors were chosen by the learned potential PET-OMat, which gives 8.8 × 10⁻⁶/K for the mean coefficient, on a structure that the potential relaxed and DFT didn't. In our tests on smaller cells such a set typically missed a denser one's mean coefficient by 1%, and one time in ten by 4%.", "For the middle third (408 cm⁻¹, 70% on O) those are 1.05 and 2.1, and for the highest (774 cm⁻¹, 70% on O) 0.83 and 0.8. In our test, a finer set of wavevectors typically moved such a parameter by under 0.1, but by up to 0.4, and a frequency by up to 6%."]}}, "run_times": {"this_calculation": ["The learned potential PET-OMat, relaxation, and quasi-harmonic phonons in supercells (80-atom unit cell): 2.6 min on 16 vCPUs (Intel Xeon).", "r²SCAN+U single point, 120 runs (spin-polarised): from 39 s (80 atoms, 3×3×3 k-mesh) to 4.8 min (160 atoms, 8 k-points) on 16 vCPUs, summing to 3.0 h.", "Together these used 49 vCPU-hours."]}}